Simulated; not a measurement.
{"formula": "ErNbO4", "space_group": "C2/c", "property": "Seebeck coefficient against doping and temperature", "of": {"carriers": "electrons"}, "method": {"name": "Boltzmann equation at a constant relaxation time, on r²SCAN's bands with spin–orbit coupling", "program": "VASP 6.6.1 and BoltzTraP2 26.3.1", "known_error": "In our only tests with gaps over 1 eV in r²SCAN, on three oxides and TiCoSb, whose gaps reach 2.2 eV, it fell short of all 14 measured coefficients, typically by a third."}, "notes": ["The bands are VASP's, with its own PAW files, since our DFT code can't give spin–orbit coupling with the PAW files that we made to hold 4f in the core. So their gap without the coupling can differ from the ground state's.", "BoltzTraP2 interpolated the bands from 339 k-points that symmetry leaves distinct, and misses further points near the edges by about 2 meV.", "Each mass is that of one parabolic band with as many electrons and the same conductivity or Seebeck coefficient.", "The values without an axis are for grains of all orientations side by side. In so low a symmetry the axes are the conductivity's principal ones, which are found anew at each doping and temperature.", "While one sign of carrier conducts, the coefficient depends on how the relaxation time changes with energy, and not on its length. The second set of values has scattering in proportion to the density of states, which in doped crystals missed measurements by more, nearly always falling short, and sometimes had the wrong sign.", "Doping only moves the Fermi level in the static crystal's bands, which is crude at 10²¹ per cm³. Phonon drag and polarons are left out, and whether the crystal can be so doped or so heated isn't calculated.", "The remaining notes are on the crystal's structure and ground state.", "Er is calculated as trivalent, with its 4f electrons held in the core, so their moment and levels are left out. Its PAW file is pslibrary's, regenerated with an added f projector that was set by agreement with VASP.", "The gap in r²SCAN is usually too narrow, but the 4f levels that are left out, above all Pr's and Tb's, can really lie inside a wide gap, and make the real one narrower still."], "caution": "Some of these results are doubtful; see the notes after them.", "values": {"net_doping_per_cm3": [1e+18, 1e+19, 1e+20, 1e+21], "seebeck_coefficient_microvolt_per_K": {"300 K": [-659, -461, -269, -121], "600 K": [-767, -569, -372, -187], "900 K": [-815, -617, -419, -225]}, "seebeck_coefficient_with_scattering_by_density_of_states_microvolt_per_K": {"300 K": [-583, -385, -194, -56], "600 K": [-688, -490, -294, -117], "900 K": [-748, -550, -352, -163]}, "seebeck_coefficient_by_axis_microvolt_per_K": {"best conducting": {"300 K": [-653, -456, -264, -123], "600 K": [-767, -569, -373, -190], "900 K": [-816, -618, -420, -226]}, "second": {"300 K": [-669, -472, -280, -124], "600 K": [-772, -574, -377, -190], "900 K": [-816, -617, -419, -224]}, "third": {"300 K": [-653, -455, -263, -99], "600 K": [-746, -548, -351, -165], "900 K": [-808, -610, -412, -222]}}, "conductivity_over_relaxation_time_1e18_per_ohm_m_s": {"300 K": [0.015, 0.15, 1.4, 12], "600 K": [0.011, 0.11, 1.1, 10], "900 K": [0.0087, 0.087, 0.87, 8.1]}, "conductivity_over_relaxation_time_by_axis_1e18_per_ohm_m_s": {"best conducting": {"300 K": [0.024, 0.24, 2.3, 19], "600 K": [0.018, 0.18, 1.8, 16], "900 K": [0.014, 0.14, 1.4, 13]}, "second": {"300 K": [0.015, 0.15, 1.5, 13], "600 K": [0.012, 0.12, 1.2, 11], "900 K": [0.0096, 0.096, 0.95, 8.9]}, "third": {"300 K": [0.005, 0.05, 0.49, 4.0], "600 K": [0.0034, 0.034, 0.34, 2.9], "900 K": [0.0025, 0.025, 0.24, 2.2]}}, "fermi_level_above_the_conduction_band_bottom_eV": {"300 K": [-0.13, -0.07, -0.01, 0.08], "600 K": [-0.33, -0.21, -0.09, 0.04], "900 K": [-0.56, -0.38, -0.2, -0.01]}, "conductivity_mass_in_electron_masses": {"300 K": [1.9, 1.9, 2.0, 2.3], "600 K": [2.5, 2.5, 2.5, 2.8], "900 K": [3.2, 3.2, 3.3, 3.5]}, "seebeck_mass_in_electron_masses": {"300 K": [3.6, 3.6, 3.7, 4.5], "600 K": [4.2, 4.2, 4.2, 4.3], "900 K": [4.0, 4.0, 4.0, 4.0]}, "highest_power_factor_over_relaxation_time_1e10_W_per_m_K2_s": {"300 K": 18, "600 K": 36, "900 K": 41}, "doping_at_that_power_factor_per_cm3": {"300 K": 1e+21, "600 K": 1e+21, "900 K": 1e+21}, "seebeck_coefficient_at_that_power_factor_microvolt_per_K": {"300 K": -121, "600 K": -187, "900 K": -225}, "gap_of_these_bands_eV": 4.11}, "structure": {"cell": {"a": 7.037, "b": 10.872, "c": 5.067, "beta": 132.05}, "sites": [["Er", "4e", 0, 0.1282, 0.25], ["Nb", "4e", 0, 0.6092, 0.25], ["O", "8f", 0.1633, 0.2884, 0.6624], ["O", "8f", 0.2508, 0.0322, 0.7951]], "relaxed_in": "r²SCAN", "starting_structure": "a calculated one from the Materials Project"}, "ground_state": {"method": "r²SCAN", "program": "our DFT code", "energy_above_hull_meV_per_atom": 0, "magnetic_order_without_4f_moments": "none"}, "notes_on_the_results": {"notes": ["The bands have a gap of 4.11 eV, against a gap of 4.12 eV without spin–orbit coupling. The 4f electrons of Er are held in the core. That leaves out their moments, which would scatter the carriers, and their levels, which may lie in the gap and trap them.", "Within 0.3 eV of their bottom, the conduction bands have minima at a point near k = (0.07, 0, 0.4) (2 valleys), at the zone-boundary point k = (0, 1, 0) (one valley, 0.05 eV higher), at the zone-boundary point k = (0, 0, 0.5) (one valley, in one spin–orbit branch, 0.07 eV higher) and at the zone-boundary point k = (0, 1, 0) (one valley, 0.27 eV higher). Here k is in the reciprocal axes of the conventional cell. Valleys with a barrier of under 15 meV between them count as one. Where the coupling parts the spins, a valley that is named for a point may lie beside it.", "The highest power factor is sought among the dopings of 10¹⁷ to 10²¹ per cm³ that give the coefficient the carriers' own sign, and leave the Fermi level within 0.5 eV of the gap. At 300, 600 and 900 K it is still rising at one of those limits."]}, "run_times": {"this_property": ["VASP, r²SCAN single point, 2 runs (12 atoms): 85 s (32 k-points, light settings) and 5.1 min (144 k-points) on 4 vCPUs (AMD EPYC).", "VASP, r²SCAN single point with band energies (12 atoms, 75 k-points, bands at 197 k-points): 9.1 min on 16 vCPUs (AMD EPYC).", "VASP, r²SCAN+SOC single point with band energies, 3 runs (12 atoms, 75 k-points): from 17 min (bands at 40 k-points) to 48 min (bands at 251 k-points) on 16 vCPUs (AMD EPYC), summing to 86 min.", "BoltzTraP2, band interpolation and Boltzmann transport (12 atoms, 22 bands, 339 irreducible k-points): 9 s on 4 vCPUs (AMD EPYC).", "BoltzTraP2, band interpolation and search for valleys (12 atoms, 22 bands, 339 irreducible k-points): 5 s on 4 vCPUs (AMD EPYC).", "Together these used 26 vCPU-hours."]}}